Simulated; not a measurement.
{"formula": "Ba2CaAu3Bi4", "space_group": "P-4m2", "property": "relaxed structure and formation energy", "method": {"name": "r²SCAN+rVV10", "program": "dft"}, "notes": ["A learned potential took the relaxation's first steps, and DFT finished it. No distortion of lower symmetry was looked for, except any that an order of spins or orbitals brings, so the crystal may be unstable against one.", "The values with spin–orbit coupling rest on a further run, with no atom moved. All the others leave it out. In our tests on four compounds of Pb, formation energies lay 0.12 eV per atom below measured enthalpies on average without the coupling, and 0.03 below with it.", "The hull is built from a list of measured and predicted phases of these elements, in the same method. Most of those were relaxed by a learned potential and then loosely by DFT, which in a few left the potential's cell as it was.", "In our tests the cohesive energies of 22 transition metals missed by 0.4 eV per atom on average, and a compound carries its elements' errors in proportion.", "Without spin–orbit coupling, which lowers free atoms of Tl, Pb, Bi and Po, the cohesive energy is too high.", "The states at the Fermi level are averaged over about 0.1 eV.", "A label such as Au1 counts that element's sites, in the structure's order.", "The formation energy is relative to bcc Ba, fcc Ca, fcc Au and rhombohedral Bi.", "Our list of phases has no other structure of this formula, so none was compared."], "structure": {"cell": {"a": 4.921, "c": 12.447}, "sites": [["Ba", "2g", 0, 0.5, 0.2637], ["Ca", "1a", 0, 0, 0], ["Au", "1b", 0.5, 0.5, 0], ["Au", "2g", 0, 0.5, 0.6288], ["Bi", "1c", 0.5, 0.5, 0.5], ["Bi", "1d", 0, 0, 0.5], ["Bi", "2g", 0, 0.5, 0.8533]], "relaxed_in": "r²SCAN+rVV10", "before_relaxation": {"source": "a calculated one from the Alexandria database", "space_group": "P-4m2", "cell": {"a": 4.975, "c": 12.75}, "sites": [["Ba", "2g", 0, 0.5, 0.2631], ["Ca", "1a", 0, 0, 0], ["Au", "1b", 0.5, 0.5, 0], ["Au", "2g", 0, 0.5, 0.6311], ["Bi", "1c", 0.5, 0.5, 0.5], ["Bi", "1d", 0, 0, 0.5], ["Bi", "2g", 0, 0.5, 0.8535]]}}, "values": {"formation_energy_eV_per_atom": -0.705, "energy_above_hull_meV_per_atom": 84, "cohesive_energy_eV_per_atom": 3.53, "band_gap_eV": 0.0, "states_at_fermi_level_per_eV_per_atom": 0.15, "unenhanced_sommerfeld_coefficient_mJ_per_K2_per_mol_of_atoms": 0.35, "density_g_per_cm3": 9.6, "volume_Å3_per_atom": 30.14, "magnetic_order": "none", "formation_energy_with_spin_orbit_eV_per_atom": -0.679, "band_gap_with_spin_orbit_eV": 0.0, "states_at_fermi_level_with_spin_orbit_per_eV_per_atom": 0.17, "dimensions_of_bonding": 3, "is_polar": false, "nearest_neighbours_Å": {"Au–Bi": 2.79, "Ca–Bi": 3.06, "Ba–Au": 3.73}, "neighbours": {"Ba": "6 Au (4 at 3.73 and 2 at 4.10 Å), 8 Bi (4 at 3.77 and 4 at 3.83 Å) and 2 Ca at 4.10 Å", "Ca": "4 Bi at 3.06 Å, 4 Au at 3.48 Å and 4 Ba at 4.10 Å", "Au1": "4 Bi at 3.06 Å, 4 Ca at 3.48 Å and 4 Ba at 4.10 Å", "Au2": "5 Bi (1 at 2.79 and 4 at 2.94 Å) and 4 Ba at 3.73 Å", "Bi1 and Bi2": "4 Au at 2.94 Å, 4 Bi at 3.48 Å and 4 Ba at 3.83 Å [distorted cuboctahedron]", "Bi3": "3 Au (1 at 2.79 and 2 at 3.06 Å), 2 Ca at 3.06 Å and 4 Ba at 3.77 Å"}, "lowest_mixture_of_other_formulas": [{"formula": "BaAuBi", "space_group": "P6_3/mmc", "share_of_atoms": 0.6, "formation_energy_eV_per_atom": -0.918}, {"formula": "CaAuBi", "space_group": "F-43m", "share_of_atoms": 0.3, "formation_energy_eV_per_atom": -0.794, "structure_is_from": "the Materials Project"}, {"formula": "Bi", "share_of_atoms": 0.1}], "energy_above_that_mixture_meV_per_atom": 84}, "notes_on_the_results": {"notes": ["No lower state came from starting with parallel spins."], "on_the_method": {"known_error": "On compounds with a large volume per atom in our tests, it missed measured formation enthalpies by 0.06 eV per atom and volumes by 1.7% on average. Its competing phases and elements may have used any of our builds. Put on one zero, their energies agreed within 0.13 meV per atom in nine of ten, but about one magnetic run in fifty ended in another state."}}, "run_times": {"relaxation_and_ground_state": ["The learned potential PET-MAD, first guess at the structure, which DFT may not use (10 atoms): 17 s on 4 vCPUs (AMD EPYC).", "r²SCAN+rVV10 single point, 5 runs (10 atoms): from 13 s (100 k-points, light settings) to 26 s (294 k-points) on 4 vCPUs (AMD EPYC), summing to 95 s.", "r²SCAN+rVV10 relaxation (10 atoms, 128 k-points, 6 steps): 14 s on 16 vCPUs (AMD EPYC).", "r²SCAN+rVV10 single point with band energies (10 atoms, 144 k-points, bands at 102 k-points): 20 s on 16 vCPUs (AMD EPYC).", "r²SCAN+rVV10 single point with density of states (10 atoms, 72 k-points, 576-point k-mesh for the density of states): 15 s on 16 vCPUs (AMD EPYC).", "r²SCAN+rVV10+SOC single point with density of states (10 atoms, 72 k-points, 576-point k-mesh for the density of states): 38 s on 16 vCPUs (AMD EPYC).", "Together these used 31 vCPU-minutes."]}}